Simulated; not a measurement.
{"formula": "GaCrO3", "space_group": "C2/c", "property": "altermagnetism and spin splitting", "method": {"name": "r²SCAN+U (U = 1 eV on Cr)", "program": "dft", "known_error": "Its classing of a given order agreed with a second analysis for all 137 antiferromagnets in our tests, so it is as sure as the calculated order and structure."}, "notes": ["The remaining notes are on the crystal's structure and ground state.", "In our tests on oxides, the gap in r²SCAN with a U missed measured ones by 0.5 eV on average, and was about as often too wide as too narrow.", "r²SCAN+U can choose the wrong magnetic order, or give one to a crystal that really has none."], "values": {"is_altermagnet": false, "largest_spin_moment_within_a_sphere_μB": 2.44}, "structure": {"cell": {"a": 9.476, "b": 8.717, "c": 5.172, "beta": 99.17}, "sites": [["Ga", "8f", 0.1884, 0.0956, 0.3023], ["Cr", "4e", 0, 0.4114, 0.25], ["Cr", "4e", 0, 0.765, 0.25], ["O", "8f", 0.1108, 0.4103, 0.6178], ["O", "8f", 0.1105, 0.2561, 0.1052], ["O", "8f", 0.1315, 0.0841, 0.6268]], "relaxed_in": "r²SCAN+U (U = 1 eV on Cr)", "starting_structure": "a calculated one from the Alexandria database"}, "ground_state": {"method": "r²SCAN+U", "program": "dft", "energy_above_hull_meV_per_atom": 1, "magnetic_order": "antiferromagnetic"}, "notes_on_the_results": {"notes": ["In the calculated order, spins are opposed in all of the Cr1–Cr1 pairs at 3.01 Å and in all of the Cr1–Cr2 pairs at 3.08 Å. An element's sites are numbered as they come in the structure. The real crystal's pattern can be another.", "It isn't an altermagnet, since an inversion takes one spin's atoms to the other's, which makes the two spins' bands the same at every k-point. None of the orders that were searched is one."]}}